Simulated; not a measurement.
{"formula": "ScCrO3", "space_group": "Pnma", "property": "surface energy and band edges", "of": {"face": "(0 0 1)", "termination": "O, with 2 O at 0.89 Å and Sc at 1.69 Å beneath it as cut"}, "method": {"name": "r²SCAN+U (U = 1 eV on Cr) on a slab, with HSE06 for the band edges that are marked so", "program": "dft", "known_error": "Magnets with a gap are untested, and on ten faces of other crystals ionisation energies were on average 0.8 eV too low in r²SCAN and 0.4 eV off in HSE06, and up to 1.7 and 1.1 too low. No slab in those tests had a U."}, "notes": ["Those differ slightly, which adds to the error of any difference between the runs, and can by itself fail a check.", "The slab was started in the crystal's magnetic order, and no other was tried at the face.", "The band edges are the crystal's own, and leave out the face's states in the gap.", "The moments are sizes, for each element's outermost atoms, however deep those lie. Each is within a sphere whose radius is about 0.4 of its atom's shortest bond, so a change in that bond at the face changes the value by that alone.", "The cut isn't flat, but goes round some atoms.", "The cut breaks 20.2 Cr–O (1.96 to 2.00 Å) and 15.1 Sc–O (2.14 to 2.35 Å) bonds per nm², for the two new faces together.", "With a U, the d or f electrons at a face may have several states, and no other was sought.", "The slab is bare and stoichiometric. A learned potential (PET-OMat) chose its cut and starting positions, from which r²SCAN+U relaxed it, with its middle held. A reconstruction may have been missed.", "The remaining notes are on the crystal's structure and ground state.", "In our tests on oxides, the gap in r²SCAN with a U missed measured ones by 0.5 eV on average, and was about as often too wide as too narrow.", "r²SCAN+U can choose the wrong magnetic order, or give one to a crystal that really has none."], "caution": "Some of these results are doubtful; see the notes after them.", "values": {"surface_energy_J_per_m2": 2.05, "ionisation_energy_eV": 5.22, "electron_affinity_eV": 2.33, "ionisation_energy_hse06_eV": 6.03, "electron_affinity_hse06_eV": 1.68, "gap_at_face_eV": 1.75, "filled_surface_states_above_valence_top_eV": 0.22, "empty_surface_states_below_conduction_bottom_eV": 0.93, "tensile_surface_stress_averaged_over_directions_N_per_m": 4.6, "outer_atoms_move_out_from_slab_middle_A": {"O": -1.01}, "moment_within_spheres_of_topmost_atoms_μB": {"Cr": 2.31}, "their_moment_within_spheres_in_the_crystal_μB": {"Cr": 2.36}}, "structure": {"cell": {"a": 5.359, "b": 7.403, "c": 5.026}, "sites": [["Sc", "4c", 0.0718, 0.25, 0.4748], ["Cr", "4a", 0, 0, 0], ["O", "4c", 0.4395, 0.25, 0.6388], ["O", "8d", 0.1911, 0.5701, 0.6847]], "relaxed_in": "r²SCAN+U (U = 1 eV on Cr)", "starting_structure": "a calculated one from the Materials Project", "slab": {"atoms": 80, "thickness_A": 20.1, "surface_cell": {"a": 5.36, "b": 7.4, "gamma": 90.0}}}, "ground_state": {"method": "r²SCAN+U", "program": "dft", "energy_above_hull_meV_per_atom": 23, "magnetic_order": "antiferromagnetic"}, "notes_on_the_results": {"notes": ["Relaxing forms new Cr–O bonds of 1.99 Å in place of severed ones.", "It moves O atoms by up to 2.4 Å, so the values are of a face that has rearranged, and may no longer end as it was cut.", "Another cut of this face gives 1.94 J/m²."]}, "run_times": {"this_property": ["The learned potential PET-OMat, first guess at the structure, which DFT may not use (20 atoms): 11 s on 4 vCPUs (AMD EPYC).", "The learned potential PET-OMat, screening and relaxations of candidate slabs, 5 runs: from 96 s (at most 96 atoms, 1 face) to 7.0 min (at most 200 atoms, 3 faces) on 16 vCPUs, summing to 17 min.", "r²SCAN+U relaxation in a fixed cell, 8 runs (spin-polarised, cell with vacuum): from 59 s (40 atoms, 12 k-points, 6 steps) to 3.0 min (120 atoms, 6 k-points, 5 steps) on 16 vCPUs, summing to 14 min.", "r²SCAN+U single point, 14 runs (spin-polarised): from 24 s (40 atoms, 6 k-points, cell with vacuum) to 2.5 min (60 atoms, 16 k-points, cell with vacuum) on 16 vCPUs, summing to 17 min.", "r²SCAN+U single point, 4 runs (20 atoms, spin-polarised): from 23 s (4×4×4 k-mesh) to 38 s (60 k-points) on 4 vCPUs (AMD EPYC), summing to 1.9 min.", "r²SCAN+U single point with band energies, 4 runs (spin-polarised, cell with vacuum): from 1.7 min (60 atoms, 12 k-points, bands at 22 k-points) to 4.6 min (80 atoms, 12 k-points, bands at 22 k-points) on 16 vCPUs (AMD EPYC), summing to 14 min.", "r²SCAN+U single point with band energies (20 atoms, 32 k-points, bands at 1 k-point, spin-polarised): 16 s on 4 vCPUs (AMD EPYC).", "HSE06 single point with band energies (20 atoms, 32 k-points, bands at 1 k-point, spin-polarised): 46 s on 16 vCPUs (AMD EPYC).", "HSE06 single point (80 atoms, 4 k-points, spin-polarised, cell with vacuum): 70 min on 32 vCPUs (AMD EPYC).", "HSE06 single point, 3 runs (6 k-points, spin-polarised, cell with vacuum): from 16 min (40 atoms) to 57 min (60 atoms) on 16 vCPUs (AMD EPYC), summing to 2.0 h.", "r²SCAN+U single point (60 atoms, 121 k-points, spin-polarised, cell with vacuum): 49 min on 32 vCPUs (AMD EPYC).", "Together these used 113 vCPU-hours.", "These runs were for 5 cuts of its faces together."]}}